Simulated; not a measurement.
{"formula": "Cu3VTe2S2", "space_group": "Cmm2", "property": "Seebeck coefficient against doping and temperature", "of": {"carriers": "electrons"}, "method": {"name": "Boltzmann equation at a constant relaxation time, on HSE06's bands with spin–orbit coupling, as our own script fitted them to its levels and r²SCAN's", "program": "The DFT code and BoltzTraP2 26.3.1", "known_error": "In our tests on 16 doped crystals with gaps under 1 eV in r²SCAN, it missed 66 measured coefficients by 20 μV/K in the median, and nine in ten by under 70."}, "notes": ["BoltzTraP2 interpolated the bands from 518 k-points that symmetry leaves distinct, and misses further points near the edges by about 3 meV.", "Each mass is that of one parabolic band with as many electrons and the same conductivity or Seebeck coefficient. Those are of the electrons alone, and count the undoped crystal's own among them.", "The values without an axis are for grains of all orientations side by side.", "While one sign of carrier conducts, the coefficient depends on how the relaxation time changes with energy, and not on its length. The second set of values has scattering in proportion to the density of states, which in doped crystals missed measurements by more, nearly always falling short, and sometimes had the wrong sign.", "Doping only moves the Fermi level in the static crystal's bands, which is crude at 10²¹ per cm³. Phonon drag and polarons are left out, and whether the crystal can be so doped or so heated isn't calculated.", "The remaining notes are on the crystal's structure and ground state.", "r²SCAN puts Cu's and Ag's filled d levels too high, so such a compound's gap is typically 0.6 to 1.1 eV too narrow, and can close."], "caution": "Some of these results are doubtful; see the notes after them.", "values": {"seebeck_coefficient_microvolt_per_K": null}, "structure": {"cell": {"a": 7.799, "b": 8.202, "c": 5.62}, "sites": [["Cu", "2a", 0, 0, 0], ["Cu", "4c", 0.25, 0.25, 0.4624], ["V", "2a", 0, 0, 0.4808], ["Te", "4d", 0.2679, 0, 0.7401], ["S", "4e", 0, 0.2193, 0.2539]], "relaxed_in": "r²SCAN", "starting_structure": "a calculated one, made by putting other elements into a structure from the Materials Project or the Crystallography Open Database and relaxing it with the learned potential PET-OMat"}, "ground_state": {"method": "r²SCAN", "program": "dft", "energy_above_hull_meV_per_atom": 5, "magnetic_order": "none"}, "notes_on_the_results": {"notes": ["The fit to HSE06's levels misses by more than our check allows. So the figures are only a guide, and aren't counted as this crystal's values.", "The bands are r²SCAN's, corrected by a fit to HSE06's own levels at 62 k-points. Near the edges the fit misses a point that is left out of it by about 36 meV, on average.", "The bands have a gap of 1.20 eV, against a gap of 0.63 eV in r²SCAN with spin–orbit coupling.", "Within 0.3 eV of their bottom, the conduction bands have minima at the zone-boundary point k = (0.5, 0.5, 0.5) (2 valleys), at the zone-boundary point k = (0, 0, 0.5) (one valley, 0.01 eV higher), at the zone-boundary point k = (0, 1, 0) (one valley, 0.05 eV higher), at the zone-boundary point k = (0.5, 0.5, 0) (2 valleys, 0.09 eV higher) and further off at other points. Here k is in the reciprocal axes of the conventional cell. Near the conduction band's bottom the fit misses one of HSE06's own levels by 111 meV, so a valley there may be only the fit's, and the electrons' masses and coefficients may be well off. Valleys with a barrier of under 15 meV between them count as one.", "The undoped crystal's own electrons and holes change the coefficient by 10 μV/K or more up to 10¹⁸ per cm³ at 900 K, and the second set's often at heavier doping and lower temperature too. Those values hang on the gap, and on giving electrons and holes the same relaxation time.", "The undoped values hang on the gap, and the coefficient above all on the assumption that electrons and holes have the same relaxation time. At 300 and 600 K the gap is too wide for the sums to give them.", "The highest power factor is sought among the dopings of 10¹⁷ to 10²¹ per cm³ that give the coefficient the carriers' own sign, and leave the Fermi level within 0.5 eV of the gap. At 300, 600 and 900 K it is still rising at one of those limits."]}, "run_times": {"this_property": ["r²SCAN+SOC single point with band energies, 9 runs (8 atoms, 96 k-points): from 13 s (bands at 14 k-points) to 39 s (bands at 117 k-points) on 16 vCPUs (AMD EPYC), summing to 4.0 min.", "Gaussian-process model of a hybrid's correction to the bands, 5 runs: 1 to 6 s each on 4 vCPUs (AMD EPYC), summing to 18 s.", "HSE06+SOC single point with band energies, 4 runs (8 atoms, 3×3×3 k-mesh, light settings): from 1.7 min (bands at 12 k-points) to 2.6 min (bands at 18 k-points) on 16 vCPUs (AMD EPYC), summing to 8.0 min.", "BoltzTraP2, band interpolation and Boltzmann transport (8 atoms, 16 bands, 518 irreducible k-points): 25 s on 4 vCPUs (AMD EPYC).", "BoltzTraP2, band interpolation and search for valleys (8 atoms, 16 bands, 518 irreducible k-points): 22 s on 4 vCPUs (AMD EPYC).", "Together these used 3.3 vCPU-hours."]}}